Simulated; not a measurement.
{"formula": "ScHfCoRu", "space_group": "P4mm", "property": "magnetic ground state among collinear orders", "method": {"name": "r²SCAN", "program": "dft", "known_error": "On metals of V to Ni other than oxides and halides in our tests, it told rightly whether a magnet has a net moment or is an antiferromagnet in 82 of 96, made strong magnets' net moments 14% too large on average, and gave moments to 13 of 22 that have no magnetic order. Its competing phases and elements may have used any of our builds. Put on one zero, their energies agreed within 0.13 meV per atom in nine of ten, but about one magnetic run in fifty ended in another state."}, "notes": ["The moments are spins alone, and a site's is that within a sphere whose radius is about 0.4 of its atom's shortest bond.", "The values with spin–orbit coupling rest on a further run, with no atom moved and the spins started along c. All the others leave it out.", "r²SCAN puts the magnetic metals Cr, Fe and Co too low in energy beside many of their compounds, so one that has been made can seem unstable, most of all where that element is among its competing phases.", "Plain r²SCAN's moments in the antiferromagnetic metals that we tested were about right where the measured ones are large, but 1 to 2 μB too high where those are about 2 μB or less. Plain r²SCAN also gives moments, small or large, to many metals that have no magnetic order."], "caution": "Some of these results are doubtful; see the notes after them.", "structure": {"cell": {"a": 3.202, "c": 6.313}, "sites": [["Sc", "1a", 0, 0, 0], ["Hf", "1a", 0, 0, 0.4962], ["Co", "1b", 0.5, 0.5, 0.2546], ["Ru", "1b", 0.5, 0.5, 0.742]], "relaxed_in": "r²SCAN", "starting_structure": "a calculated one from the Alexandria database"}, "values": {"magnetic_order": "antiferromagnetic", "kind_of_order_is_decided_in_this_method": false, "net_moment_μB_per_formula_unit": 0.0, "site_moments_μB": {"Sc": [0.13, -0.13], "Hf": [0.12, -0.12], "Co": [1.19, -1.19]}, "with_spin_orbit": {"sizes_of_spin_moments_μB": {"Co": 1.21}}, "without_it_on_the_same_k_points": {"sizes_of_spin_moments_μB": {"Co": 1.21}}, "list_of_orders": [{"order": "parallel spins", "energy_meV_per_magnetic_atom": 0}, {"order": "the ground state's order (spins opposed in none of the Co–Co pairs at 3.19 Å, all at 6.35 Å and none at 6.38 Å)", "energy_meV_per_magnetic_atom": 5.4}, {"order": "spins opposed in half of the Co–Co pairs at 3.19 Å, none at 6.35 Å and none at 6.38 Å", "energy_meV_per_magnetic_atom": 52}, {"order": "spins opposed in 1/4 of the Co–Co pairs at 3.19 Å, none at 6.35 Å and half at 6.38 Å", "energy_meV_per_magnetic_atom": 66}, {"order": "spins opposed in all of the Co–Co pairs at 3.19 Å, none at 6.35 Å and none at 6.38 Å", "energy_meV_per_magnetic_atom": 138}]}, "ground_state": {"method": "r²SCAN", "program": "dft", "energy_above_hull_meV_per_atom": 14}, "notes_on_the_results": {"notes": ["By their coarse meshes of k-points, the list's energies can be several meV off.", "The magnetic order is undecided, since the lowest states are too close to rank with confidence. One of them has a net moment of 0.4 μB per formula unit, and the values are for another. Spins are parallel out to 4.53 Å, and opposed in all of the Co–Co pairs at 6.31 Å and in none at 6.40 Å. The spins form alternating (001) layers, 6.3 Å apart.", "This is the lowest state found from eight collinear starts. The list's distances and energies, per Co, are from rougher runs with fewer k-points, on the structure relaxed from parallel spins. With the two compared states relaxed and with the full k-points, this state lies 2.4 meV per Co below parallel spins. The list leaves out further states, from +80 up."]}}